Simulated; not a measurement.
{"formula": "TlYHgS3", "space_group": "Cmcm", "property": "refractive index and optical absorption", "method": {"name": "r²SCAN+rVV10 by independent particles, moved to HSE06's gap, without excitons, local fields, phonons or spin–orbit coupling", "program": "dft", "known_error": "In our tests on 54 crystals with direct gaps over 1.2 eV, it missed the refractive index measured below the gap by 3% on average, while Abbe numbers were about a quarter too high, and absorption near the edge was often only half the measured."}, "notes": ["Local fields would lower the index and the absorption most for light polarised perpendicular to its layers. In our tests on four layered semiconductors, that index less the one within the layers was 0.2 to 0.6 too high, so a large birefringence may be half the real one, and a small one many times too small or of the wrong sign. If p, d or f levels of Tl and Hg form a band edge, spin–orbit coupling mixes them, which can shrink the spread between polarisations.", "The onsets share the error of HSE06's gap. In our tests on 150 semiconductors to which it gave 1 to 4 eV, HSE06 missed the measured gap by 0.3 eV on average, and was up to about 1 eV too narrow in ionic ones.", "Coordinates of k are in the reciprocal axes of the conventional cell.", "The remaining notes are on the crystal's structure and ground state.", "The gap in r²SCAN+rVV10 is typically 20 to 30% too narrow, by our tests."], "caution": "Some of these results are doubtful; see the notes after them.", "values": {"refractive_index_at_long_wavelengths": 2.64, "electronic_permittivity": 6.99, "refractive_index_at_589_nm": 2.9, "refractive_index_at_589_nm_by_polarisation": {"along a": 2.74, "along b": 2.9, "along c": 3.05}, "birefringence_at_long_wavelengths": 0.272, "birefringence_at_589_nm": 0.309, "abbe_number": null, "onset_of_direct_absorption_at_1_per_μm_eV": 2.61, "onset_above_band_gap_eV": 0.41, "onset_of_direct_absorption_at_10_per_μm_eV": 3.11, "direct_absorption_at_589_nm_per_μm": 0, "efficiency_of_an_ideal_solar_cell_0.5_μm_thick_by_direct_absorption_percent": 8.4}, "structure": {"cell": {"a": 4.068, "b": 14.41, "c": 10.647}, "sites": [["Tl", "4c", 0, 0.3033, 0.25], ["Y", "4a", 0, 0, 0], ["Hg", "4c", 0, 0.6072, 0.25], ["S", "4c", 0, 0.9542, 0.25], ["S", "8f", 0, 0.3714, 0.529]], "relaxed_in": "r²SCAN+rVV10", "starting_structure": "a calculated one from the Open Quantum Materials Database"}, "ground_state": {"method": "r²SCAN+rVV10", "program": "dft", "energy_above_hull_meV_per_atom": 57, "magnetic_order": "none"}, "notes_on_the_results": {"notes": ["Every transition is moved up by 0.45 eV, which makes the least direct gap 2.60 eV, as in HSE06. The band gap in HSE06 is 2.19 eV, and without phonons nothing is absorbed between the two.", "The transition across r²SCAN+rVV10's least direct gap, at a point near k = (0, 0.42, 0.24), is allowed: its Kane energy 2|p|²/m is 1.07 eV, as a mean over polarisations (0.00 along a, 3.2 along b and 0.01 along c).", "Some polarisation reaches 1 per μm at 2.60 eV, and at 2.98 eV all of them do, a spread of 0.38 eV. By axis, it is first reached at 2.83 eV along a, 2.60 eV along b and 2.98 eV along c.", "Up to 10 eV, the mean ε₂, smoothed by 0.1 eV, has a peak of 14 at 4.4 eV.", "The mean index rises by 0.3031 from 656 to 486 nm, for an Abbe number of 6.3, which doesn't count, since the crystal absorbs at or near those wavelengths.", "Sunlight (AM1.5G) offers 10.8 mA/cm² above the band gap of 2.19 eV, of which a film 500 nm thick on a mirror, with no reflection at its front, absorbs 4.9 by direct transitions. With only the radiative loss of a perfect absorber with that gap, a film's efficiency would be 8.4%. With so indirect a gap a real film also absorbs with a phonon's help, as silicon does, and could be far more efficient.", "Spin–orbit coupling, which is left out, narrows the least direct gap by 0.09 eV, and may move the onsets by as much."]}, "run_times": {"this_property": ["HSE06 single point with band energies (12 atoms, 48 k-points, bands at 3 k-points): 39 s on 16 vCPUs (Intel Xeon).", "r²SCAN+rVV10 single point with independent-particle optics (12 atoms, 81 k-points, 129 bands, k·p interpolation between the k-points): 86 s on 4 vCPUs (Intel Xeon).", "r²SCAN+rVV10 single point with independent-particle optics (12 atoms, 81 k-points, 1 k-point for the optics, 32 empty bands): 40 s on 4 vCPUs (Intel Xeon).", "Together these used 19 vCPU-minutes."]}}